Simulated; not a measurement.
{"formula": "BaMg2Au3", "space_group": "Cmcm", "property": "Mössbauer parameters", "of": {"nucleus": "197Au"}, "method": {"name": "r²SCAN", "program": "dft", "known_error": "Those of linear gold(I) were 11 to 38% too small, and those of square-planar gold(III) up to 1.9 mm/s off, most of all where the measured one is near zero."}, "notes": ["Spin–orbit coupling is left out, which can move the gradients at and beside Au. In our tests it moved some heavy elements' by next to nothing, and Bi's in Bi₂Se₃ by over half.", "The line was fitted to shifts from −1.47 to +2.45 mm/s, so one outside that range may be further off."], "structure": {"cell": {"a": 11.161, "b": 8.724, "c": 5.926}, "sites": [["Ba", "4c", 0, 0.1849, 0.25], ["Mg", "8e", 0.298, 0, 0], ["Au", "4c", 0, 0.5755, 0.25], ["Au", "8g", 0.188, 0.7851, 0.25]], "relaxed_in": "r²SCAN", "starting_structure": "a calculated one from the Alexandria database"}, "values": {"sites": {"Au1": {"isomer_shift_mm_per_s": null, "quadrupole_splitting_mm_per_s": -1.88, "Vzz_1e21_V_per_m2": -17.7, "asymmetry": 0.16, "Vzz_axis": "along a"}, "Au2": {"isomer_shift_mm_per_s": null, "quadrupole_splitting_mm_per_s": -2.31, "Vzz_1e21_V_per_m2": -20.7, "asymmetry": 0.57, "Vzz_axis": "at 34° to its shortest bond (to Mg)"}}}, "ground_state": {"method": "r²SCAN", "program": "dft", "energy_above_hull_meV_per_atom": 23, "magnetic_order": "none"}, "notes_on_the_results": {"notes": ["The parameters are for atoms at rest. Velocities are for the γ ray of 77.3 keV. The splitting has the sign of eQVzz, for the ground level's tabulated quadrupole moment Q of +547 mb (Stone, IAEA, INDC(NDS)-0833, 2021). A site's number counts its element's sites in the structure's order.", "At Au1 the isomer shift comes out as +5.05 mm/s.", "At Au2 the isomer shift comes out as +5.41 mm/s.", "By Löwdin's projections in the DFT code, Au1's d orbitals hold 9.79 electrons, and dxy + dx²−y² − (dxz + dyz)/2 − dz² is +0.01, with z along the axis of Vzz; Au2's d orbitals hold 9.80 electrons, and dxy + dx²−y² − (dxz + dyz)/2 − dz² is +0.02, with z along the axis of Vzz. These counts move charge from anions to cations, so they compare only between sites with like neighbours, and to about 0.03 electron. A positive imbalance makes Vzz more positive, but uneven p orbitals, which aren't counted, often outweigh it.", "The isomer shift is against a source in Pt, from the density at the nucleus by a straight line that is fitted to the measured shifts of 12 sites. It misses those by nearly a fifth of their range, so the shift isn't given as a value."]}, "run_times": {"this_property": ["r²SCAN single point with electric field gradients (12 atoms, 648 k-points): 85 s on 4 vCPUs (Intel Xeon).", "r²SCAN single point with electric field gradients on a coarser k-mesh as a check (12 atoms, 288 k-points): 24 s on 4 vCPUs (Intel Xeon).", "r²SCAN single point (12 atoms, 288 k-points): 40 s on 4 vCPUs (AMD EPYC).", "Together these used 9.9 vCPU-minutes."]}}